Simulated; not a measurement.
{"formula": "Rh5Sn3", "space_group": "Pbam", "property": "orbital make-up of the electronic states", "method": {"name": "r²SCAN, with Löwdin's projections of the states", "program": "our DFT code", "known_error": "In our tests on 61 crystals, our DFT code and VASP agreed within 0.05 eV on a centre and 1 point on a share nine times in ten, but another choice of orbitals often changes a share by 10 to 60% of itself, and typically moves a centre by 0.1 eV, or by 0.3 for an early metal's d and 0.7 for a metal's p."}, "notes": ["Our DFT code projects the states on free atoms' orbitals, made orthogonal by Löwdin's method, and our own script averages over energy, so counts and shares are approximate.", "A shell's centre is the mean energy of the middle 80% of its filled states, over all its element's atoms, and its marks are the means around their 10% and 90% points. Its count includes its share of the bonds, so a formally empty shell has one too.", "Energies are from the Fermi level, and states are counted down to −12 eV, or −17 for Sn 5s and Sn 5p. A shell may have gaps between its marks, so its centre is a mean and needn't be a level. Weight in a distant band can pull a mark far out, and the centre too.", "Densities of states are of both spins, and are converged to about 5%, except beside narrow peaks and in dips. Those at the Fermi level are averaged over about 0.1 eV, so beside a steep edge they take in its tail.", "The rest of the states lies in shells that aren't named, such as most elements' outer s, or in no orbital, as between the atoms. Most metals' empty p shells aren't projected on, so their neighbours' counts and shares take in part of that weight.", "These states are calculated without spin–orbit coupling, which would split Sn 5p."], "values": {"filled_shells": {"Rh 4d": {"electrons_per_atom": 8.4, "centre_eV": -2.4, "lower_mark_eV": -4.6, "upper_mark_eV": -0.7}, "Sn 5s": {"electrons_per_atom": 1.3, "centre_eV": -8.4, "lower_mark_eV": -10.2, "upper_mark_eV": -3.6}, "Sn 5p": {"electrons_per_atom": 2.5, "centre_eV": -4.2, "lower_mark_eV": -7.0, "upper_mark_eV": -1.6}}, "states_at_the_fermi_level_per_eV_per_atom": 0.69, "mean_states_per_eV_per_atom_in_ranges_from_the_fermi_level": {"−1.5 to 0 eV": 1.22, "−0.3 to 0 eV": 0.8, "0 to 0.3 eV": 0.47, "0 to 1.5 eV": 0.43}, "shares_at_the_fermi_level_percent": {"Rh 4d": 86, "Sn 5p": 7, "Sn 5s": 3, "the rest": 4}, "states_at_the_fermi_level_per_eV_per_atom_of_its_element": {"Rh 4d": 0.95, "Sn 5s": 0.061, "Sn 5p": 0.13}}, "structure": {"cell": {"a": 5.601, "b": 10.955, "c": 4.169}, "sites": [["Rh", "2a", 0, 0, 0], ["Rh", "4g", 0.087, 0.261, 0], ["Rh", "4h", 0.1872, 0.6076, 0.5], ["Sn", "2c", 0, 0.5, 0], ["Sn", "4h", 0.1567, 0.8544, 0.5]], "relaxed_in": "r²SCAN", "starting_structure": "a calculated one, made by putting other elements into a structure from the Materials Project or the Crystallography Open Database and relaxing it with the learned potential PET-OMat"}, "ground_state": {"method": "r²SCAN", "program": "our DFT code", "energy_above_hull_meV_per_atom": 4, "magnetic_order": "none"}, "notes_on_the_results": {"notes": ["Within 1.5 eV of the Fermi level the density of states, per eV and atom and averaged over about 0.1 eV, is highest (2.05) at −1.45 eV. Within 1.5 eV of the Fermi level it is lowest (0.15) at +0.35 eV."]}, "run_times": {"this_property": ["Our DFT code, r²SCAN single point with density of states (16 atoms, 252 k-points, 1,152-point k-mesh for the density of states): 2.2 min on 16 vCPUs (Intel Xeon)."]}}